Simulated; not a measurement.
{"formula": "ErVO4", "space_group": "I4_1/amd", "property": "relaxed structure and ground state", "method": {"name": "revPBE", "program": "our DFT code", "in_general": "The crystal is relaxed with density functional theory in our DFT code, a plane-wave PAW code, using revPBE, a GGA functional, with spin. DFT starts from a learned potential's guess (PET-MAD or PET-OMat) where that lies near the starting structure, and from the starting structure too where the guess goes far. A few collinear magnetic orders are tried wherever a moment survives, and the relaxation keeps the starting symmetry unless such an order lowers it. All this is at 0 K, for perfectly ordered crystals, without zero-point energy, spin–orbit coupling, a Hubbard U or long-range dispersion forces.", "caveats": ["Holding 4f in the core can leave false steps in formation energy against La and Lu, which keep it in the valence. We haven't measured them in revPBE. A frozen 4f shell overstates the lanthanides' contraction. In our r²SCAN tests against measured cells, insulators' volumes were typically 2% too large with Pr or Nd and 1 to 2% too small with Dy to Tm, against 0.5% too large with Y, La or Lu.", "Our PAW files hold the 4f electrons of Er in the core, as those of a trivalent ion, so its 4f moments and levels are left out unless a method treats that shell by name."]}, "notes": ["Er is calculated as trivalent, with its 4f electrons held in the core, so their moment and levels are left out. Its PAW file is pslibrary's, regenerated by Quantum ESPRESSO 7.5's atomic code with an added f projector that was set by agreement with VASP.", "Holding 4f in the core can leave false steps in formation energy against La and Lu, which keep it in the valence. We haven't measured them in revPBE. A frozen 4f shell overstates the lanthanides' contraction. In our r²SCAN tests against measured cells, insulators' volumes were typically 2% too large with Pr or Nd and 1 to 2% too small with Dy to Tm, against 0.5% too large with Y, La or Lu."], "values": {"volume_Å3_per_atom": 13.59, "density_g_per_cm3": 5.75, "formation_energy_eV_per_atom": -2.912, "band_gap_eV": 2.91, "least_direct_gap_eV": 2.91, "magnetic_order_without_4f_moments": "none"}, "structure": {"origin_choice": 2, "cell": {"a": 7.191, "c": 6.309}, "sites": [["Er", "4a", 0, 0.75, 0.125], ["V", "4b", 0, 0.25, 0.375], ["O", "16h", 0, 0.0655, 0.2003]], "relaxed_in": "revPBE", "starting_structure": "a measured one from the Crystallography Open Database", "before_relaxation": {"space_group": "I4_1/amd", "origin_choice": 2, "cell": {"a": 7.098, "c": 6.272}, "sites": [["Er", "4a", 0, 0.75, 0.125], ["V", "4b", 0, 0.25, 0.375], ["O", "16h", 0, 0.063, 0.2]]}}, "measured": ["Measured at an unlisted temperature: a = 7.098 Å and c = 6.272 Å (Baglio and Sovers, Journal of Solid State Chemistry 3, 458, 1971; COD 1527109). The relaxed volume is 3.2% larger. In the measured cell, the relaxed fractional coordinates put every atom within 0.02 Å of its measured place."], "notes_on_the_results": {"notes": ["Relaxed ErVO₄: space group I4_1/amd, 12 atoms in the primitive cell, 13.59 Å³ per atom, 5.75 g/cm³", "Neighbours: Er has 8 O (4 at 2.32 and 4 at 2.44 Å) [distorted ErO₈ triangular dodecahedron]. V has 4 O at 1.72 Å [VO₄ tetrahedron, angles 101 to 114°]. O has 1 V at 1.72 Å and 2 Er at 2.32 and 2.44 Å. The shortest Er–V distance is 3.15 Å, Er–Er 3.93 Å and V–V 3.93 Å.", "Formation energy: −2.912 eV per atom, from hcp Er (space group P6_3/mmc), bcc V (space group Im-3m) and O₂ molecules.", "Magnetism: no moments survive from a start with parallel spins. Er's 4f moment is left out, since its 4f electrons are held in the core.", "Band gap (revPBE): 2.91 eV, direct, at Γ."]}, "run_times": {"this_calculation": ["The learned potential PET-OMat, first guess at the structure, which DFT may not use (12 atoms): 9 s on 4 vCPUs (AMD EPYC).", "Our DFT code, revPBE single point, 2 runs (12 atoms): 3 s (256 k-points) and 4 s (4×4×4 k-mesh, spin-polarised) on 4 vCPUs (AMD EPYC).", "Our DFT code, revPBE relaxation (12 atoms, 4×4×4 k-mesh, 6 steps): 8 s on 4 vCPUs (AMD EPYC).", "Our DFT code, revPBE single point with band energies, 2 runs (12 atoms, 4×4×4 k-mesh): 2 s (bands at 9 k-points) and 5 s (bands at 60 k-points) on 4 vCPUs (AMD EPYC).", "Together these used 2.1 vCPU-minutes."]}}